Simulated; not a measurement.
{"formula": "CaRhAs", "space_group": "P-62m", "property": "plasma frequency and Fermi velocity", "method": {"name": "r²SCAN", "program": "The DFT code and BoltzTraP2 26.3.1", "known_error": "In our tests on 28 metals, its plasma frequencies missed the measured ones by 13% in the median and were mostly too high, most of all in the magnets Fe and FeSn, at 1.7 and 2.6 times the measured."}, "notes": ["BoltzTraP2 interpolated the bands from 288 irreducible k-points. The sums over the Fermi surface are at 300 K, without spin–orbit coupling. The plasma frequency is Drude's, unscreened. All electrons are taken to have one mean free path λ, which isn't calculated. Correlations that make electrons heavier are left out."], "caution": "Some of these results are doubtful; see the notes after them.", "structure": {"cell": {"a": 6.864, "c": 4.067}, "sites": [["Ca", "3f", 0.4209, 0, 0], ["Rh", "3g", 0.7699, 0, 0.5], ["As", "1a", 0, 0, 0], ["As", "2d", "1/3", "2/3", 0.5]], "relaxed_in": "r²SCAN", "starting_structure": "a calculated one from the Alexandria database"}, "values": {"plasma_frequency_eV": 3.8, "rms_fermi_velocity_1e5_m_per_s": 7.1, "resistivity_times_mean_free_path_1e-16_ohm_m2": 25.1, "lowest_plasma_frequency_eV": 0.97, "highest_plasma_frequency_eV": 6.44, "resistivity_times_mean_free_path_along_best_axis_1e-16_ohm_m2": 8.85, "resistivity_times_mean_free_path_along_worst_axis_1e-16_ohm_m2": 303}, "ground_state": {"method": "r²SCAN", "program": "dft", "energy_above_hull_meV_per_atom": 13, "magnetic_order": "none"}, "notes_on_the_results": {"notes": ["The plasma frequency is 0.97 eV in the ab plane and 6.44 along c, with a root mean square of 3.80. On their own k-mesh, these sums have 0.20 states per eV and atom at the Fermi level.", "The resistivity times λ is 303 × 10⁻¹⁶ Ω m² in the ab plane and 8.85 along c, with a harmonic mean of 25.1.", "Its free electrons move almost only along one direction. Such a metal often opens a gap by a Peierls distortion, which needs a larger cell or less symmetry than the relaxation allows."]}, "run_times": {"this_property": ["r²SCAN single point with band energies (9 atoms, 360 k-points, bands at 56 k-points): 23 s on 4 vCPUs (AMD EPYC).", "r²SCAN single point with band energies, 4 runs (9 atoms, 360 k-points): from 11 s (bands at 288 k-points) to 27 s (bands at 320 k-points) on 16 vCPUs (AMD EPYC), summing to 70 s.", "BoltzTraP2, band interpolation and Boltzmann transport, 3 runs (9 atoms, 6 bands): from 4 s (288 irreducible k-points) to 6 s (56 irreducible k-points) on 4 vCPUs (Intel Xeon), summing to 15 s.", "Together these used 21 vCPU-minutes."]}}